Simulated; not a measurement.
{"formula": "LaAg9Zn3", "space_group": "C2/m", "property": "optical response and colour of a metal", "method": {"name": "r²SCAN", "program": "dft", "known_error": "In our tests on 21 metals, its reflectance near 633 nm missed the measured one by 4 percentage points in the median, but by 19 to 28 in copper, TiN and AuAl₂, and in an earlier test by 38 in VN."}, "notes": ["The spectrum is that of independent particles, without local fields or spin–orbit coupling. The free electrons' damping isn't calculated, but taken as 0.1 eV. The transitions between bands are smeared by 0.1 eV, and their lifetimes, which would smooth peaks and dips, are left out.", "A reflectance is a flat surface's at normal incidence, and the colour is that of its mirror reflection in daylight. They and ε are means over polarisations. The film is free-standing and has that mean ε, and the sunlight is AM1.5G. The sphere is far smaller than the wavelength, and a value for a range is a mean over photon energy.", "r²SCAN puts the filled d bands of Ag too high, so any transitions from them begin too low, in a true metal by some tenths of an eV. r²SCAN misplaces the f levels of La, so the transitions from or to them are unreliable.", "The lowest plasmon is taken as the first energy at which ε₁ rises through zero with an ε₂ under 2, or under 5 if that zero is sharp. The strongest peak of energy loss can lie far higher."], "structure": {"cell": {"a": 5.257, "b": 13.447, "c": 7.057, "beta": 109.37}, "sites": [["La", "2a", 0, 0, 0], ["Ag", "2c", 0, 0, 0.5], ["Ag", "8j", 0.0932, 0.3891, 0.2175], ["Ag", "8j", 0.1559, 0.1789, 0.3459], ["Zn", "2d", 0, 0.5, 0.5], ["Zn", "4e", 0.25, 0.25, 0]], "relaxed_in": "r²SCAN", "starting_structure": "a calculated one from the Alexandria database"}, "values": {"unscreened_plasma_energy_of_free_electrons_eV": 5.01, "least_unscreened_plasma_energy_over_polarisations_eV": 4.74, "polarisation_of_plasmon_and_onset": "in the direction in which the crystal conducts best", "lowest_plasmon_eV": 7.91, "interband_onset_eV": null, "reflectance_percent": {"450 nm": 64, "550 nm": 72, "633 nm": 77, "650 nm": 77}, "permittivity_at_633_nm": {"ε1": -15, "ε2": 11}, "interband_ε2": {"0.5 eV": 107, "0.75 eV": 67, "1 eV": 49, "1.25 eV": 33, "1.5 eV": 21, "2 eV": 10, "3 eV": 5.6, "5 eV": 5.0}, "plasmonic_quality_−ε1/ε2_at_633_nm": 1.4, "colour_CIELAB": {"L*": 88, "a*": 0, "b*": 7, "C*": 7}, "sunlight_absorbed_by_an_opaque_piece_percent": 25, "daylight_through_a_10_nm_film_percent": 35, "width_of_hyperbolic_range_eV": 0.0, "absorption_of_a_small_sphere_in_water_um2_per_um3": {"400 to 700 nm": 26, "700 to 1350 nm": 2.7}, "mean_interband_ε2_from_800_to_2500_nm": 51}, "ground_state": {"method": "r²SCAN", "program": "dft", "energy_above_hull_meV_per_atom": 3, "magnetic_order": "none"}, "notes_on_the_results": {"notes": ["The free electrons' plasma energy is 5.01 eV (5.3 nearly perpendicular to the ab plane, 5.0 along b and 4.7 at 3° from a). The plasmon is given for light polarised in the direction in which the crystal conducts best. That polarisation's ε₁ first rises through zero at 3.86 eV, but with an ε₂ of 4.3 that is too damped to count as a plasmon. With such a loss a zero counts only if its width is under a fifth of its energy, and this one's width is 1.60 eV. The lowest zero that is sharp, or has little loss, is the plasmon at 7.91 eV.", "Up to 8 eV, the mean ε₂ of the transitions between bands has a local peak of 6.7 at 4.4 eV. For light polarised in the direction in which the crystal conducts best, the ε₂ of the transitions between bands is already over 1 at 0.3 eV, the lowest energy that is looked at, so no onset is given. A clear window, in which it stays under 1 just above the plasmon, is looked for only where the plasmon lies under 5 eV.", "At 633 nm, depending on the polarisation, the reflectance runs from 72 to 82%, a contrast of 10 points.", "Between 0.5 and 5 eV, a small sphere of it in water absorbs with its most prominent peak at 3.54 eV, where its cross-section for each volume is 73 μm² per μm³ and ε is −1.7 + 3.9i for the polarisation that absorbs most. By 5 eV that cross-section has risen further, to 99. The sphere's plasmon needs ε₁ near −3.5 and a small ε₂.", "From 3.86 eV to 4.28 eV, ε₁ is negative for one polarisation and positive for another, and that is the widest of several such stretches. But to count as hyperbolic it has to be larger in size than ε₂ in both, and no such range is 0.05 eV wide. Within that stretch it comes nearest at 4.08 eV, where ε is −1.2 + 6.6i at 7° from a and 0.58 + 5.4i nearly perpendicular to the ab plane."]}, "run_times": {"this_property": ["r²SCAN single point with independent-particle optics (13 atoms, 324 k-points, 192 bands, k·p interpolation between the k-points): 56 s on 16 vCPUs (AMD EPYC)."]}}